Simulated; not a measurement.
{"formula": "Y2Au3GaAl4", "space_group": "P-4m2", "property": "Bader charges", "method": {"name": "r²SCAN, with Bader's analysis of the density", "program": "our DFT code", "known_error": "In our tests on over 100 crystals, our DFT code's and VASP's mean charges of an element differed by 0.01 e in the median, and by about 0.3 e at most, in perchlorates, where our DFT code's match a calculation with all the electrons."}, "notes": ["Sites are numbered by element in the order of the structure's list, and are given only where an element's atoms differ by 0.05 e or more.", "A Bader charge is not an oxidation state: in a salt it's usually smaller, and in an alloy it also counts how the atoms share the space.", "Our own script averages the atoms' charges, and gives any maximum of the density on a bond between two like atoms of a non-metal or metalloid to those atoms.", "Electrons between the atoms, as in an electride, count as an atom's unless the density has a maximum there.", "The values leave out spin–orbit coupling."], "structure": {"cell": {"a": 4.246, "c": 10.697}, "sites": [["Y", "2g", 0, 0.5, 0.2467], ["Au", "1a", 0, 0, 0], ["Au", "2g", 0, 0.5, 0.6346], ["Ga", "1b", 0.5, 0.5, 0], ["Al", "1c", 0.5, 0.5, 0.5], ["Al", "1d", 0, 0, 0.5], ["Al", "2g", 0, 0.5, 0.8628]], "relaxed_in": "r²SCAN", "starting_structure": "a calculated one from the Alexandria database"}, "values": {"mean_charges_e": {"Y": 1.74, "Au": -2.95, "Ga": -1.02, "Al": 1.6}, "charges_of_unlike_sites_e": {"Au1": -2.23, "Au2": -3.3, "Al1": 1.74, "Al2": 1.73, "Al3": 1.45}, "mean_basin_volumes_Å3": {"Y": 16.5, "Au": 34.0, "Ga": 22.5, "Al": 8.8}}, "ground_state": {"method": "r²SCAN", "program": "our DFT code", "energy_above_hull_meV_per_atom": 3, "magnetic_order": "none"}, "run_times": {"this_property": ["Our DFT code, r²SCAN single point with Bader charges (10 atoms, 432 k-points): 40 s on 4 vCPUs (AMD EPYC)."]}}